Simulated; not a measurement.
{"formula": "Ba11Sr3", "space_group": "Immm", "property": "relaxed structure and formation energy", "method": {"name": "r²SCAN", "program": "dft", "known_error": "On alloys and other crystals with few anions or none in our tests, it missed measured formation enthalpies by 0.05 eV per atom and volumes by 1.5% on average. Its competing phases and elements may have used any of our builds. Put on one zero, their energies agreed within 0.13 meV per atom in nine of ten, but about one magnetic run in fifty ended in another state."}, "notes": ["The hull is built from a list of measured and predicted phases of these elements, in the same method. Most of those were relaxed by a learned potential and then loosely by DFT, which in a few left the potential's cell as it was.", "The states at the Fermi level are averaged over about 0.1 eV.", "A label such as Ba1 counts that element's sites, in the structure's order.", "The formation energy is relative to bcc Ba and fcc Sr (ferromagnetic in r²SCAN, unlike the real metal; the moments lower that metal by about 8 meV per Sr atom).", "Our list of phases has no other structure of this formula, so none was compared."], "caution": "Some of these results are doubtful; see the notes after them.", "values": {"formation_energy_eV_per_atom": 0.016, "energy_above_hull_meV_per_atom": 37, "cohesive_energy_eV_per_atom": 1.97, "band_gap_eV": 0.0, "states_at_fermi_level_per_eV_per_atom": 0.81, "unenhanced_sommerfeld_coefficient_mJ_per_K2_per_mol_of_atoms": 1.9, "density_g_per_cm3": 3.23, "volume_Å3_per_atom": 65.22, "magnetic_order": "ferromagnetic", "kind_of_order_is_decided_in_this_method": true, "net_moment_μB_per_formula_unit": 2.52, "dimensions_of_bonding": 3, "is_polar": false, "nearest_neighbours_Å": {"Ba–Ba": 4.05, "Ba–Sr": 4.29}, "neighbours": {"Ba1": "10 Ba (2 at 4.49, 4 at 5.07 and 4 at 5.15 Å) and 4 Sr at 4.79 Å", "Ba2": "10 Ba (8 at 4.28 to 4.49 and 2 at 5.07 Å)", "Ba3": "7 Ba at 4.05 to 4.50 Å and 4 Sr (2 at 4.35 and 2 at 4.50 Å)", "Ba4": "10 Ba at 4.21 to 5.15 Å and 2 Sr at 4.29 Å [anticuboctahedron]", "Sr1": "8 Ba at 4.35 Å and 2 Sr at 4.49 Å", "Sr2": "10 Ba (4 at 4.29, 4 at 4.50 and 2 at 4.79 Å) and 2 Sr at 4.49 Å"}, "lowest_mixture_of_other_formulas": [{"formula": "Ba13Sr2", "space_group": "P-1", "share_of_atoms": 0.9, "formation_energy_eV_per_atom": -0.022, "structure_is_from": "Alexandria"}, {"formula": "BaSr17", "space_group": "C2/m", "share_of_atoms": 0.1, "formation_energy_eV_per_atom": -0.006, "structure_is_by_analogy": true}], "energy_above_that_mixture_meV_per_atom": 37}, "structure": {"cell": {"a": 4.491, "b": 19.009, "c": 21.389}, "sites": [["Ba", "2a", 0, 0, 0], ["Ba", "4h", 0, 0.2606, 0.5], ["Ba", "8l", 0, 0.1066, 0.3537], ["Ba", "8l", 0, 0.1901, 0.1714], ["Sr", "2d", 0.5, 0, 0.5], ["Sr", "4j", 0.5, 0, 0.1976]], "relaxed_in": "r²SCAN", "before_relaxation": {"source": "a calculated one from the Alexandria database", "space_group": "Immm", "cell": {"a": 4.401, "b": 18.758, "c": 21.286}, "sites": [["Ba", "2a", 0, 0, 0], ["Ba", "4h", 0, 0.2703, 0.5], ["Ba", "8l", 0, 0.1095, 0.3553], ["Ba", "8l", 0, 0.1913, 0.172], ["Sr", "2d", 0.5, 0, 0.5], ["Sr", "4j", 0.5, 0, 0.1978]]}}, "notes_on_the_results": {"notes": ["DFT reaches this structure both by itself and after a learned potential has taken the relaxation's first steps. No distortion of lower symmetry was looked for, except any that an order of spins or orbitals brings, so the crystal may be unstable against one.", "DFT often gives a metal weak moments that the real one lacks, so this one's may not be real."]}, "run_times": {"relaxation_and_ground_state": ["The learned potential PET-MAD, first guess at the structure, which DFT may not use (14 atoms): 13 s on 4 vCPUs (AMD EPYC).", "r²SCAN single point, 3 runs (14 atoms): from 20 s (48 k-points, light settings) to 50 s (12 k-points, spin-polarised) on 4 vCPUs (AMD EPYC), summing to 1.9 min.", "r²SCAN single point, 12 runs (spin-polarised): from 24 s (14 atoms, 48 k-points, light settings) to 5.0 min (56 atoms, 24 k-points, light settings) on 16 vCPUs (AMD EPYC), summing to 15 min.", "r²SCAN relaxation, 6 runs (spin-polarised): from 29 s (14 atoms, 20 k-points, 4 steps) to 5.1 min (28 atoms, 80 k-points, 5 steps) on 16 vCPUs (AMD EPYC), summing to 14 min.", "r²SCAN relaxation, 2 runs (28 atoms, spin-polarised): 42 min (20 k-points, 8 steps) and 72 min (80 k-points, 2 steps) on 32 vCPUs (Intel Xeon).", "r²SCAN single point with band energies (14 atoms, 144 k-points, bands at 76 k-points, spin-polarised): 1.7 min on 16 vCPUs (AMD EPYC).", "Together these used 69 vCPU-hours."]}}